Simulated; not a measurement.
{"formula": "Rb3VF6", "space_group": "P-1", "property": "effective masses", "method": {"name": "r²SCAN+U without spin–orbit coupling or phonons, as the bare bands' conductivity masses, averaged over each edge's carriers at 300 K", "program": "The DFT code and BoltzTraP2 26.3.1"}, "notes": ["A carrier's mass is the harmonic mean over directions.", "The distance to the next band is the least at one k-point, among the states within 0.1 eV of the edge.", "A density-of-states mass is that of one band with both spins which would hold as many carriers.", "The moments are held in their order, which a real crystal may have lost at 300 K. Another order, even of nearly the same energy, can halve or double a heavy mass.", "Values are capped at 50 mₑ. A heavier mass is only rough, and the interpolation's noise can make it far too light.", "These masses can depend strongly on the U, and with the same U two codes differed by a quarter in one of our tests. Real carriers in such a crystal may hop as small polarons, which are left out.", "Coordinates of k are in the reciprocal axes of the conventional cell.", "The remaining notes are on the crystal's structure and ground state.", "In our tests on five chlorides and bromides, the gap in r²SCAN with a U was up to 1.5 eV too narrow. We have tested no fluoride, whose gap may be several eV too narrow.", "r²SCAN+U can choose the wrong magnetic order, or give one to a crystal that really has none."], "caution": "Some of these results are doubtful; see the notes after them.", "values": {"electron_mass_mₑ": "over 50", "electron_masses_by_direction_mₑ": {"at 14° from c": "over 50", "at 13° from b": "over 50", "at 6° from the normal to the bc plane": "over 50"}, "electron_density_of_states_mass_mₑ": 21, "effective_density_of_conduction_states_at_300_K_per_cm3": 2.4e+21, "conduction_bottom_at": "Γ", "distance_to_the_next_conduction_band_of_its_spin_eV": 1.86, "distance_to_the_conduction_bottom_of_the_other_spin_eV": 1.25, "hole_mass_mₑ": "over 50", "hole_masses_by_direction_mₑ": {"at 18° from the normal to the ab plane": "over 50", "at 15° from a": "over 50", "at 11° from the normal to the ac plane": "over 50"}, "hole_density_of_states_mass_mₑ": 22, "effective_density_of_valence_states_at_300_K_per_cm3": 2.6e+21, "valence_top_at": "zone-boundary point k = (−0.5, 0.5, 0.5)", "distance_to_the_next_valence_band_of_its_spin_eV": 0.0, "distance_to_the_valence_top_of_the_other_spin_eV": "over 3"}, "structure": {"cell": {"a": 6.269, "b": 6.482, "c": 6.263, "alpha": 89.79, "beta": 119.73, "gamma": 118.41}, "sites": [["Rb", "1a", 0, 0, 0], ["Rb", "2i", 0.5032, 0.2675, 0.7531], ["V", "1g", 0, 0.5, 0.5], ["F", "2i", 0.0174, 0.3578, 0.7777], ["F", "2i", 0.0612, 0.7871, 0.6803], ["F", "2i", 0.4249, 0.6647, 0.6758]], "relaxed_in": "r²SCAN+U (U = 1 eV on V)", "starting_structure": "a calculated one from the Alexandria database"}, "ground_state": {"method": "r²SCAN+U", "program": "dft", "energy_above_hull_meV_per_atom": 0, "magnetic_order": "ferromagnetic", "kind_of_order_is_decided_in_this_method": false}, "notes_on_the_results": {"notes": ["Electrons, whose edge lies at Γ: 170 mₑ at 14° from c, 270 at 13° from b and 340 at 6° from the normal to the bc plane, with a harmonic mean of 240. Their density-of-states mass, that of one band with both spins which would hold as many carriers as all their valleys do, is 21.2 mₑ. At the edge's own wavevector, the next band of its spin lies 1.86 eV higher. Among the states within 0.1 eV of the edge, that vertical distance is no smaller. The other spin's edge lies about 1.25 eV higher.", "Holes, whose edge lies at the zone-boundary point k = (−0.5, 0.5, 0.5): 57 mₑ at 18° from the normal to the ab plane, 100 at 15° from a and 200 at 11° from the normal to the ac plane, with a harmonic mean of 93. Their density-of-states mass, that of one band with both spins which would hold as many carriers as all their valleys do, is 22.3 mₑ. At the edge's own wavevector, the next band of its spin lies 0.08 eV lower. Among the states within 0.1 eV of the edge, that vertical distance falls to zero. The other spin's edge lies about 3.54 eV lower.", "The gap of these bands, 1.88 eV, is well under HSE06's, 3.71, but HSE06 can overstate the gaps of such compounds, so either may be the nearer.", "The remaining notes are on the crystal's structure and ground state.", "The magnetic order is undecided, since the lowest states are too close to rank with confidence."], "on_the_method": {"known_error": "We have no test on magnets or on bands as narrow as its electrons' and holes', whose masses depend strongly on the functional and the U, and whose real carriers often hop as small polarons."}}, "run_times": {"this_property": ["r²SCAN+U single point with band energies, 4 runs (10 atoms, 210 k-points, spin-polarised): from 20 s (bands at 40 k-points) to 36 s (bands at 320 k-points) on 16 vCPUs (Intel Xeon), summing to 1.9 min.", "BoltzTraP2, band interpolation and Boltzmann transport (10 atoms, 3 bands, 172 irreducible k-points): 5 s on 4 vCPUs (AMD EPYC).", "Together these used 30 vCPU-minutes."]}}